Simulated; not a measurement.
{"formula": "In3GaN4", "space_group": "Cm", "property": "Raman spectrum", "method": {"name": "harmonic modes at Γ, from force constants, Born charges and Raman tensors by perturbation theory in r²SCAN, with Placzek's formula for a powder's areas at 532 nm and 300 K, off resonance", "program": "The DFT code, with our own scripts for the modes, their symmetries and their areas", "known_error": "In our tests on 40 insulators, half of 110 measured Raman lines were met within 1.4%, and nine in ten within 7%."}, "notes": ["Strongest means of largest area. Widths aren't calculated, and a narrow line may stand taller.", "Only a few kinds of bond are examined in naming a mode's motion, so it may also stretch others."], "caution": "Some of these results are doubtful; see the notes after them.", "structure": {"cell": {"a": 12.681, "b": 3.449, "c": 5.992, "beta": 117.93}, "sites": [["In", "2a", 0, 0, 0], ["In", "2a", 0.2441, 0, 0.9068], ["In", "2a", 0.4888, 0, 0.4893], ["Ga", "2a", 0.7457, 0, 0.4176], ["N", "2a", 0.1947, 0, 0.2137], ["N", "2a", 0.4337, 0, 0.0975], ["N", "2a", 0.6827, 0, 0.6624], ["N", "2a", 0.9213, 0, 0.5933]], "relaxed_in": "r²SCAN", "starting_structure": "an ordered model of a disordered alloy, made by putting other elements into a structure from the Materials Project or the Crystallography Open Database and relaxing it with the learned potential PET-OMat"}, "values": {"lines_allowed_by_symmetry": 21, "strongest_line_cm-1": null, "strongest_line_percent_of_area": null, "strongest_line_efficiency_1e-9_per_cm_per_sr": null, "total_efficiency_1e-9_per_cm_per_sr": null, "lines": [{"frequency_cm-1": 90, "symmetry": "A″", "area_percent_of_strongest": null, "kinetic_energy_and_motion": "In 88%"}, {"frequency_cm-1": 91, "symmetry": "A′", "area_percent_of_strongest": null, "kinetic_energy_and_motion": "In 89%"}, {"frequency_cm-1": 107, "symmetry": "A″", "area_percent_of_strongest": null, "kinetic_energy_and_motion": "In 92%"}, {"frequency_cm-1": 111, "symmetry": "A′", "area_percent_of_strongest": null, "kinetic_energy_and_motion": "In 73%, Ga 19%"}, {"frequency_cm-1": 123, "symmetry": "A′", "area_percent_of_strongest": null, "kinetic_energy_and_motion": "In 67%, Ga 25%"}, {"frequency_cm-1": 142, "symmetry": "A″", "area_percent_of_strongest": null, "kinetic_energy_and_motion": "Ga 70%, In 23%"}, {"frequency_cm-1": 241, "symmetry": "A′", "area_percent_of_strongest": null, "kinetic_energy_and_motion": "In 97%"}, {"frequency_cm-1": 261, "symmetry": "A′", "area_percent_of_strongest": null, "kinetic_energy_and_motion": "Ga 51%, In 47%"}, {"frequency_cm-1": 262, "symmetry": "A′", "area_percent_of_strongest": null, "kinetic_energy_and_motion": "In 49%, Ga 48%"}, {"frequency_cm-1": 429, "symmetry": "A″", "area_percent_of_strongest": null, "kinetic_energy_and_motion": "N 88%; stretches Ga–N"}, {"frequency_cm-1": 466, "symmetry": "A′", "area_percent_of_strongest": null, "kinetic_energy_and_motion": "N 87%"}, {"frequency_cm-1": 468, "symmetry": "A′", "area_percent_of_strongest": null, "kinetic_energy_and_motion": "N 87%; stretches Ga–N"}, {"frequency_cm-1": 501, "symmetry": "A″", "area_percent_of_strongest": null, "kinetic_energy_and_motion": "N 94%"}, {"frequency_cm-1": 503, "symmetry": "A′", "area_percent_of_strongest": null, "kinetic_energy_and_motion": "N 91%"}, {"frequency_cm-1": 510, "symmetry": "A″", "area_percent_of_strongest": null, "kinetic_energy_and_motion": "N 92%"}, {"frequency_cm-1": 518, "symmetry": "A′", "area_percent_of_strongest": null, "kinetic_energy_and_motion": "N 94%"}, {"frequency_cm-1": 543, "symmetry": "A′", "area_percent_of_strongest": null, "kinetic_energy_and_motion": "N 93%; stretches Ga–N"}, {"frequency_cm-1": 548, "symmetry": "A″", "area_percent_of_strongest": null, "kinetic_energy_and_motion": "N 92%"}, {"frequency_cm-1": 600, "symmetry": "A′", "area_percent_of_strongest": null, "kinetic_energy_and_motion": "N 98%"}, {"frequency_cm-1": 610, "symmetry": "A′", "area_percent_of_strongest": null, "kinetic_energy_and_motion": "N 99%"}, {"frequency_cm-1": 618, "symmetry": "A′", "area_percent_of_strongest": null, "kinetic_energy_and_motion": "N 99%"}], "optical_modes_by_where_symmetry_allows_them": {"Raman and infrared": "14A′ + 7A″"}, "mean_electronic_permittivity": 8.22}, "ground_state": {"method": "r²SCAN", "program": "dft", "energy_above_hull_meV_per_atom": 47, "magnetic_order": "none"}, "notes_on_the_results": {"notes": ["In r²SCAN the least direct gap is only 0.33 eV, under our limit of 0.7 eV, below which a response of third order depends strongly on the gap, and may not be converged. So the lines' areas are unsettled, and nothing that rests on them counts as a value.", "By the unsettled areas, the line of largest area, at 241 cm⁻¹ and of symmetry A′, has an efficiency of 2014 × 10⁻⁹ per cm and steradian, and 26% of the area of all the transverse lines. Together, they have 7842 × 10⁻⁹ per cm and steradian.", "In the vibration at 241 cm⁻¹, with the largest move of an atom taken as 0.1 Å, the first-order changes of length include 0.00 to +0.02 Å for Ga–N (1.97 to 2.04 Å long, and changing most at 2.04) and −0.08 to +0.05 Å for In–N (2.11 to 2.20 Å long, and changing most at 2.13).", "With a least direct gap of only 0.33 eV in r²SCAN, the Raman strengths are rough, and in our test a gap of 1.2 eV gave ZnO the wrong strongest line. They grow fast as a gap narrows, so any error in the gap shows in them, and a laser of 2.33 eV that is near the real gap, or above it, gives other strengths, by resonance.", "Polar modes are given at their transverse frequencies, with only the Raman area that is scattered within about 15 cm⁻¹ of those. Their longitudinal and oblique waves scatter at other frequencies, up to 636 cm⁻¹, and are left out of the lines, the total and the shares.", "A separate calculation of its harmonic spectrum, by frozen waves, found no imaginary mode at its own wavevectors.", "The remaining notes are on the crystal's structure and ground state.", "Another structure of this formula, one from the Materials Project in space group P6_3mc, lies 26 meV per atom below the crystal.", "In r²SCAN, a gap as narrow as this crystal's is often half the real one, or less."]}, "run_times": {"this_property": ["r²SCAN DFPT Γ-point phonons, permittivity and Born charges with their ground state (8 atoms, 384 k-points, further k-points of its own for the field's response): 63 s on 16 vCPUs (AMD EPYC).", "r²SCAN DFPT Raman tensors and χ⁽²⁾ with their ground state (8 atoms, 196 k-points, 1,008-point k-mesh for the density and further k-points of its own for the field's response): 6.2 min on 16 vCPUs (AMD EPYC).", "Together these used 1.9 vCPU-hours."]}}